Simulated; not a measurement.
{"material": "amorphous In₀.₆Zn₀.₄O₁.₃ on GaN", "family": "amorphous insulators on GaN and silicon carbide", "design": {"channel": "GaN", "host": "In", "guest": "Zn", "share": 0.4, "nitrogen": 0}, "what": "one periodic stack of amorphous In₀.₆Zn₀.₄O₁.₃ and GaN(0001), with two interfaces", "formula": "Ga120In34Zn23H18N120O83", "method": "Quenched from the melt with the learned potential PET-MAD, and partly relaxed in r²SCAN with the channel's inner planes held. The barriers use this stack's line-up, HSE06 edges for the channel, and dielectric-dependent PBE0 edges for the vibrating glass. The channel is two mirrored halves, whose backs are capped with hydrogen and face each other across a gap.", "check_against_measurements": {"summary": "Barriers for holes were compared with 18 photoemission values from three groups, mostly of simple oxides on GaN. A change of insulator within one group's values was 0.63 eV off, against 1.03 eV for predicting no change, but among the metal oxides alone it was hardly better than predicting no change. Barriers for electrons failed the same check (1.6 eV off, no better than no change), and oxynitrides, the interface's own dipole and the other properties are unchecked.", "properties": {"barrier for holes": {"bar": "missed, with an error in a change of 0.63 eV, where 0.5 was allowed and predicting no change gives 1.03", "least_change_taken_as_resolved": "0.65 eV"}}, "failed": {"barrier for electrons": "an error in a change of 1.63 eV, against a bar of 0.50 and 1.60 for predicting no change"}}, "known_limit": "Against 12 measured cases on GaN and SiC, ten of this method's conduction edges were within about 0.8 eV, as often high as low. MgO's was about 3 eV too low, and that of an oxide of Al and Ti 1.5 eV too high. So a change in the barrier for electrons between insulators was no better than predicting none.", "caveats": ["By our own rule, a cell is partly crystallised if its cations' strongest Bragg peak is over half a perfect crystal's. Glassy ones have 0.15 to 0.4 of it, and some lie between.", "The hybrid's gaps of these glasses can miss those of real films by about 2 eV either way. Silica's is 9.9 eV against a measured 8.9 (Afanas'ev and Stesmans, 2000), and MgO's barriers on GaN are 2.3 eV for holes and 0.1 for electrons, against a measured 1.2 and 2.8 (Supardan and colleagues, 2019)."], "quench_ps": 13.8, "partly_crystallised": false, "strongest_bragg_peak_of_the_cations": 0.216, "barriers_ev": {"electrons": -1.437, "holes": 0.609}, "r2scan_gap_at_one_k_point_ev": 1.625, "largest_force_left_ev_angstrom": 0.08, "structure_from_learned_potential": {"lattice_angstrom": [[9.567, 5.524, 0.0], [-9.567, 5.524, 0.0], [0.0, 0.0, 47.878]], "sites_fractional": [["Ga", 0.9948, 0.4975, 0.5865], ["Ga", 0.1631, 0.8323, 0.586], ["Ga", 0.9969, 0.9989, 0.5866], ["Ga", 0.1645, 0.3338, 0.5855], ["Ga", 0.3316, 0.6654, 0.5863], ["Ga", 0.3308, 0.1661, 0.5862], ["Ga", 0.4987, 0.5003, 0.585], ["Ga", 0.6634, 0.8338, 0.5868], ["Ga", 0.4955, 0.9978, 0.586], ["Ga", 0.6619, 0.3303, 0.5884], ["Ga", 0.8291, 0.6676, 0.5865], ["Ga", 0.8308, 0.1677, 0.5857], ["N", 0.1637, 0.6651, 0.5732], ["N", 0.3298, 0.9992, 0.5728], ["N", 0.1637, 0.1658, 0.5729], ["N", 0.3301, 0.4995, 0.5722], ["N", 0.4972, 0.832, 0.5727], ["N", 0.4978, 0.3315, 0.5729], ["N", 0.6648, 0.6692, 0.5725], ["N", 0.8311, 0.9997, 0.5731], ["N", 0.663, 0.165, 0.5729], ["N", 0.8278, 0.4984, 0.5736], ["N", 0.998, 0.8339, 0.5726], ["N", 0.9977, 0.3332, 0.5725], ["Ga", 0.1663, 0.6663, 0.5323], ["Ga", 0.3329, 0.9999, 0.532], ["Ga", 0.1663, 0.1664, 0.5321], ["Ga", 0.3329, 0.5001, 0.5318], ["Ga", 0.4999, 0.8331, 0.532], ["Ga", 0.5003, 0.3329, 0.5322], ["Ga", 0.6668, 0.6674, 0.532], ["Ga", 0.833, 0.9998, 0.5322], ["Ga", 0.6661, 0.1668, 0.5322], ["Ga", 0.8321, 0.4995, 0.5326], ["Ga", 0.9998, 0.8335, 0.532], ["Ga", 0.9998, 0.3335, 0.5319], ["N", 0.0, 0.5, 0.5184], ["N", 0.1667, 0.8333, 0.5184], ["N", 0.0, 0.0, 0.5184], ["N", 0.1667, 0.3333, 0.5184], ["N", 0.3333, 0.6667, 0.5184], ["N", 0.3333, 0.1667, 0.5184], ["N", 0.5, 0.5, 0.5184], ["N", 0.6667, 0.8333, 0.5184], ["N", 0.5, 0.0, 0.5184], ["N", 0.6667, 0.3333, 0.5184], ["N", 0.8333, 0.6667, 0.5184], ["N", 0.8333, 0.1667, 0.5184], ["Ga", 0.0, 0.5, 0.4775], ["Ga", 0.1667, 0.8333, 0.4775], ["Ga", 0.0, 0.0, 0.4775], ["Ga", 0.1667, 0.3333, 0.4775], ["Ga", 0.3333, 0.6667, 0.4775], ["Ga", 0.3333, 0.1667, 0.4775], ["Ga", 0.5, 0.5, 0.4775], ["Ga", 0.6667, 0.8333, 0.4775], ["Ga", 0.5, 0.0, 0.4775], ["Ga", 0.6667, 0.3333, 0.4775], ["Ga", 0.8333, 0.6667, 0.4775], ["Ga", 0.8333, 0.1667, 0.4775], ["N", 0.1667, 0.6667, 0.4642], ["N", 0.3333, 1.0, 0.4642], ["N", 0.1667, 0.1667, 0.4642], ["N", 0.3333, 0.5, 0.4642], ["N", 0.5, 0.8333, 0.4642], ["N", 0.5, 0.3333, 0.4642], ["N", 0.6667, 0.6667, 0.4642], ["N", 0.8333, 1.0, 0.4642], ["N", 0.6667, 0.1667, 0.4642], ["N", 0.8333, 0.5, 0.4642], ["N", 0.0, 0.8333, 0.4642], ["N", 1.0, 0.3333, 0.4642], ["Ga", 0.1667, 0.6667, 0.4233], ["Ga", 0.3333, 1.0, 0.4233], ["Ga", 0.1667, 0.1667, 0.4233], ["Ga", 0.3333, 0.5, 0.4233], ["Ga", 0.5, 0.8333, 0.4233], ["Ga", 0.5, 0.3333, 0.4233], ["Ga", 0.6667, 0.6667, 0.4233], ["Ga", 0.8333, 1.0, 0.4233], ["Ga", 0.6667, 0.1667, 0.4233], ["Ga", 0.8333, 0.5, 0.4233], ["Ga", 0.0, 0.8333, 0.4233], ["Ga", 1.0, 0.3333, 0.4233], ["N", 0.0, 0.5, 0.4099], ["N", 0.1667, 0.8333, 0.4099], ["N", 0.0, 0.0, 0.4099], ["N", 0.1667, 0.3333, 0.4099], ["N", 0.3333, 0.6667, 0.4099], ["N", 0.3333, 0.1667, 0.4099], ["N", 0.5, 0.5, 0.4099], ["N", 0.6667, 0.8333, 0.4099], ["N", 0.5, 0.0, 0.4099], ["N", 0.6667, 0.3333, 0.4099], ["N", 0.8333, 0.6667, 0.4099], ["N", 0.8333, 0.1667, 0.4099], ["Ga", 0.0, 0.5, 0.369], ["Ga", 0.1667, 0.8333, 0.369], ["Ga", 0.0, 0.0, 0.369], ["Ga", 0.1667, 0.3333, 0.369], ["Ga", 0.3333, 0.6667, 0.369], ["Ga", 0.3333, 0.1667, 0.369], ["Ga", 0.5, 0.5, 0.369], ["Ga", 0.6667, 0.8333, 0.369], ["Ga", 0.5, 0.0, 0.369], ["Ga", 0.6667, 0.3333, 0.369], ["Ga", 0.8333, 0.6667, 0.369], ["Ga", 0.8333, 0.1667, 0.369], ["N", 0.1667, 0.6667, 0.3557], ["N", 0.3333, 1.0, 0.3557], ["N", 0.1667, 0.1667, 0.3557], ["N", 0.3333, 0.5, 0.3557], ["N", 0.5, 0.8333, 0.3557], ["N", 0.5, 0.3333, 0.3557], ["N", 0.6667, 0.6667, 0.3557], ["N", 0.8333, 1.0, 0.3557], ["N", 0.6667, 0.1667, 0.3557], ["N", 0.8333, 0.5, 0.3557], ["N", 0.0, 0.8333, 0.3557], ["N", 1.0, 0.3333, 0.3557], ["H", 0.3333, 1.0, 0.3344], ["H", 0.1667, 0.1667, 0.3344], ["H", 0.3333, 0.5, 0.3344], ["H", 0.5, 0.8333, 0.3344], ["H", 0.6667, 0.6667, 0.3344], ["H", 0.6667, 0.1667, 0.3344], ["H", 0.8333, 0.5, 0.3344], ["H", 0.0, 0.8333, 0.3344], ["H", 1.0, 0.3333, 0.3344], ["Ga", 0.0, 0.5038, 0.9999], ["Ga", 0.1692, 0.8374, 0.0002], ["Ga", 0.9998, 0.0044, 0.9981], ["Ga", 0.1681, 0.339, 0.007], ["Ga", 0.3334, 0.673, 0.9996], ["Ga", 0.3341, 0.1703, 0.9989], ["Ga", 0.5051, 0.5023, 0.0004], ["Ga", 0.6631, 0.8313, 0.9971], ["Ga", 0.5003, 0.0033, 0.999], ["Ga", 0.6679, 0.3349, 0.9994], ["Ga", 0.8354, 0.6725, 0.9986], ["Ga", 0.8334, 0.1687, 0.9993], ["N", 0.1663, 0.6688, 0.0137], ["N", 0.3347, 0.005, 0.0131], ["N", 0.1673, 0.1704, 0.013], ["N", 0.3368, 0.5052, 0.0131], ["N", 0.5001, 0.8368, 0.013], ["N", 0.501, 0.3339, 0.0133], ["N", 0.6689, 0.671, 0.0134], ["N", 0.8318, 0.9997, 0.0119], ["N", 0.6677, 0.1698, 0.0134], ["N", 0.8327, 0.503, 0.0128], ["N", 0.0018, 0.8392, 0.0128], ["N", 0.9999, 0.3362, 0.0139], ["Ga", 0.1668, 0.6671, 0.0541], ["Ga", 0.3341, 0.0005, 0.0538], ["Ga", 0.1666, 0.1648, 0.0546], ["Ga", 0.336, 0.5028, 0.0548], ["Ga", 0.501, 0.8345, 0.0536], ["Ga", 0.5005, 0.3331, 0.0539], ["Ga", 0.668, 0.6685, 0.0537], ["Ga", 0.8326, 0.9991, 0.0531], ["Ga", 0.6664, 0.167, 0.0538], ["Ga", 0.8327, 0.5006, 0.0537], ["Ga", 0.9999, 0.8337, 0.0535], ["Ga", 0.9979, 0.3334, 0.055], ["N", 0.0, 0.5, 0.0676], ["N", 0.1667, 0.8333, 0.0676], ["N", 0.0, 0.0, 0.0676], ["N", 0.1667, 0.3333, 0.0676], ["N", 0.3333, 0.6667, 0.0676], ["N", 0.3333, 0.1667, 0.0676], ["N", 0.5, 0.5, 0.0676], ["N", 0.6667, 0.8333, 0.0676], ["N", 0.5, 0.0, 0.0676], ["N", 0.6667, 0.3333, 0.0676], ["N", 0.8333, 0.6667, 0.0676], ["N", 0.8333, 0.1667, 0.0676], ["Ga", 0.0, 0.5, 0.1085], ["Ga", 0.1667, 0.8333, 0.1085], ["Ga", 0.0, 0.0, 0.1085], ["Ga", 0.1667, 0.3333, 0.1085], ["Ga", 0.3333, 0.6667, 0.1085], ["Ga", 0.3333, 0.1667, 0.1085], ["Ga", 0.5, 0.5, 0.1085], ["Ga", 0.6667, 0.8333, 0.1085], ["Ga", 0.5, 0.0, 0.1085], ["Ga", 0.6667, 0.3333, 0.1085], ["Ga", 0.8333, 0.6667, 0.1085], ["Ga", 0.8333, 0.1667, 0.1085], ["N", 0.1667, 0.6667, 0.1219], ["N", 0.3333, 1.0, 0.1219], ["N", 0.1667, 0.1667, 0.1219], ["N", 0.3333, 0.5, 0.1219], ["N", 0.5, 0.8333, 0.1219], ["N", 0.5, 0.3333, 0.1219], ["N", 0.6667, 0.6667, 0.1219], ["N", 0.8333, 1.0, 0.1219], ["N", 0.6667, 0.1667, 0.1219], ["N", 0.8333, 0.5, 0.1219], ["N", 0.0, 0.8333, 0.1219], ["N", 1.0, 0.3333, 0.1219], ["Ga", 0.1667, 0.6667, 0.1627], ["Ga", 0.3333, 1.0, 0.1627], ["Ga", 0.1667, 0.1667, 0.1627], ["Ga", 0.3333, 0.5, 0.1627], ["Ga", 0.5, 0.8333, 0.1627], ["Ga", 0.5, 0.3333, 0.1627], ["Ga", 0.6667, 0.6667, 0.1627], ["Ga", 0.8333, 1.0, 0.1627], ["Ga", 0.6667, 0.1667, 0.1627], ["Ga", 0.8333, 0.5, 0.1627], ["Ga", 0.0, 0.8333, 0.1627], ["Ga", 1.0, 0.3333, 0.1627], ["N", 0.0, 0.5, 0.1761], ["N", 0.1667, 0.8333, 0.1761], ["N", 0.0, 0.0, 0.1761], ["N", 0.1667, 0.3333, 0.1761], ["N", 0.3333, 0.6667, 0.1761], ["N", 0.3333, 0.1667, 0.1761], ["N", 0.5, 0.5, 0.1761], ["N", 0.6667, 0.8333, 0.1761], ["N", 0.5, 0.0, 0.1761], ["N", 0.6667, 0.3333, 0.1761], ["N", 0.8333, 0.6667, 0.1761], ["N", 0.8333, 0.1667, 0.1761], ["Ga", 0.0, 0.5, 0.217], ["Ga", 0.1667, 0.8333, 0.217], ["Ga", 0.0, 0.0, 0.217], ["Ga", 0.1667, 0.3333, 0.217], ["Ga", 0.3333, 0.6667, 0.217], ["Ga", 0.3333, 0.1667, 0.217], ["Ga", 0.5, 0.5, 0.217], ["Ga", 0.6667, 0.8333, 0.217], ["Ga", 0.5, 0.0, 0.217], ["Ga", 0.6667, 0.3333, 0.217], ["Ga", 0.8333, 0.6667, 0.217], ["Ga", 0.8333, 0.1667, 0.217], ["N", 0.1667, 0.6667, 0.2304], ["N", 0.3333, 1.0, 0.2304], ["N", 0.1667, 0.1667, 0.2304], ["N", 0.3333, 0.5, 0.2304], ["N", 0.5, 0.8333, 0.2304], ["N", 0.5, 0.3333, 0.2304], ["N", 0.6667, 0.6667, 0.2304], ["N", 0.8333, 1.0, 0.2304], ["N", 0.6667, 0.1667, 0.2304], ["N", 0.8333, 0.5, 0.2304], ["N", 0.0, 0.8333, 0.2304], ["N", 1.0, 0.3333, 0.2304], ["H", 0.3333, 1.0, 0.2517], ["H", 0.1667, 0.1667, 0.2517], ["H", 0.3333, 0.5, 0.2517], ["H", 0.5, 0.8333, 0.2517], ["H", 0.6667, 0.6667, 0.2517], ["H", 0.6667, 0.1667, 0.2517], ["H", 0.8333, 0.5, 0.2517], ["H", 0.0, 0.8333, 0.2517], ["H", 1.0, 0.3333, 0.2517], ["O", 0.8428, 0.6839, 0.9601], ["O", 0.0599, 0.3595, 0.8568], ["In", 0.9726, 0.0782, 0.7115], ["In", 0.3144, 0.2853, 0.7081], ["O", 0.1907, 0.6149, 0.9009], ["In", 0.6791, 0.0404, 0.8276], ["In", 0.4578, 0.9485, 0.7752], ["O", 0.6526, 0.4571, 0.8475], ["O", 0.2781, 0.4142, 0.9302], ["O", 0.466, 0.4885, 0.723], ["O", 0.6579, 0.8428, 0.6261], ["In", 0.0773, 0.483, 0.8212], ["O", 0.6848, 0.0637, 0.9079], ["In", 0.1579, 0.9985, 0.6501], ["O", 0.6443, 0.1376, 0.7907], ["Zn", 0.4932, 0.1622, 0.6489], ["In", 0.0006, 0.0462, 0.8796], ["Zn", 0.7761, 0.8239, 0.8113], ["O", 0.1123, 0.1111, 0.842], ["O", 0.538, 0.0451, 0.7353], ["O", 0.3329, 0.1829, 0.9604], ["O", 0.8303, 0.17, 0.6245], ["O", 0.9055, 0.2847, 0.7515], ["O", 0.9872, 0.4886, 0.6251], ["Zn", 0.3594, 0.7914, 0.8408], ["O", 0.187, 0.0897, 0.9011], ["Zn", 0.6808, 0.0078, 0.946], ["O", 0.6356, 0.8234, 0.959], ["Zn", 0.5067, 0.0865, 0.871], ["O", 0.4503, 0.8265, 0.6909], ["In", 0.4885, 0.1659, 0.9395], ["In", 0.8075, 0.3272, 0.6539], ["In", 0.9649, 0.7363, 0.7132], ["O", 0.3239, 0.1644, 0.6253], ["O", 0.6485, 0.305, 0.6264], ["O", 0.3345, 0.1219, 0.7265], ["O", 0.0186, 0.7384, 0.9125], ["O", 0.668, 0.7226, 0.7768], ["In", 0.1752, 0.6707, 0.7559], ["In", 0.979, 0.6522, 0.6475], ["O", 0.2923, 0.604, 0.8273], ["Zn", 0.0071, 0.115, 0.8075], ["O", 0.4695, 0.3183, 0.6768], ["O", 0.1164, 0.3238, 0.7995], ["Zn", 0.336, 0.2043, 0.8755], ["O", 0.5088, 0.6794, 0.8976], ["O", 0.0238, 0.5529, 0.7857], ["In", 0.1506, 0.6636, 0.9406], ["O", 0.4245, 0.4697, 0.785], ["O", 0.2498, 0.8979, 0.7846], ["O", 0.844, 0.3839, 0.9039], ["O", 0.9897, 0.8255, 0.6733], ["O", 0.6675, 0.5326, 0.9039], ["In", 0.4601, 0.6263, 0.9395], ["O", 0.8477, 0.0108, 0.6754], ["O", 0.5215, 0.5095, 0.9627], ["O", 0.9895, 0.3406, 0.6734], ["O", 0.7572, 0.6604, 0.7263], ["In", 0.6545, 0.8862, 0.8861], ["Zn", 0.6804, 0.5137, 0.9454], ["O", 0.485, 0.9859, 0.6246], ["O", 0.3213, 0.6667, 0.9614], ["O", 0.0244, 0.02, 0.9597], ["O", 0.8374, 0.6866, 0.6244], ["O", 0.9792, 0.5689, 0.7289], ["O", 0.5115, 0.0186, 0.9606], ["O", 0.9437, 0.8152, 0.8206], ["Zn", 0.0516, 0.4909, 0.7008], ["O", 0.1558, 0.1654, 0.6752], ["O", 0.8357, 0.1786, 0.9616], ["O", 0.6591, 0.3905, 0.7343], ["O", 0.517, 0.9256, 0.862], ["Zn", 0.3069, 0.2786, 0.7863], ["In", 0.4648, 0.6641, 0.7986], ["In", 0.3665, 0.9545, 0.7083], ["Zn", 0.019, 0.8526, 0.9462], ["O", 0.34, 0.3873, 0.8671], ["O", 0.7696, 0.9944, 0.732], ["In", 0.6439, 0.5064, 0.6936], ["Zn", 0.6945, 0.3878, 0.8836], ["Zn", 0.521, 0.2097, 0.7458], ["O", 0.999, 0.4943, 0.9619], ["O", 0.615, 0.71, 0.836], ["O", 0.1642, 0.3351, 0.6247], ["O", 0.3225, 0.5009, 0.672], ["In", 0.6013, 0.5165, 0.7601], ["O", 0.6497, 0.1265, 0.6723], ["O", 0.1468, 0.6512, 0.6712], ["O", 0.6903, 0.2194, 0.8493], ["O", 0.728, 0.4664, 0.7904], ["O", 0.1545, 0.0911, 0.7895], ["O", 0.5037, 0.2175, 0.8978], ["O", 0.1716, 0.8359, 0.9619], ["In", 0.8413, 0.4274, 0.7584], ["O", 0.2168, 0.8398, 0.8501], ["O", 0.9937, 0.0022, 0.6259], ["In", 0.3451, 0.3477, 0.6463], ["Zn", 0.845, 0.3372, 0.9427], ["O", 0.8218, 0.049, 0.8585], ["In", 0.5807, 0.2752, 0.8171], ["O", 0.8228, 0.5057, 0.6758], ["In", 0.1755, 0.9929, 0.7549], ["O", 0.1587, 0.8295, 0.6251], ["O", 0.453, 0.2304, 0.7816], ["In", 0.8384, 0.6014, 0.823], ["O", 0.8163, 0.0132, 0.7982], ["In", 0.5491, 0.559, 0.8678], ["In", 0.8523, 0.2269, 0.8822], ["O", 0.3935, 0.1375, 0.8419], ["In", 0.3255, 0.8172, 0.6496], ["O", 0.331, 0.9969, 0.6687], ["In", 0.8092, 0.8225, 0.6522], ["O", 0.6324, 0.676, 0.6744], ["Zn", 0.1037, 0.3518, 0.7568], ["O", 0.9584, 0.5463, 0.8466], ["O", 0.1921, 0.5149, 0.7297], ["O", 0.4965, 0.5049, 0.6226], ["In", 0.1896, 0.4268, 0.8933], ["O", 0.0233, 0.2176, 0.905], ["Zn", 0.2025, 0.3238, 0.8373], ["Zn", 0.1632, 0.499, 0.648], ["O", 0.982, 0.9182, 0.7345], ["Zn", 0.655, 0.0118, 0.7029], ["Zn", 0.497, 0.6521, 0.6452], ["Zn", 0.7676, 0.8252, 0.7441], ["In", 0.1873, 0.9721, 0.8232], ["In", 0.1721, 0.1962, 0.9361], ["O", 0.6687, 0.3393, 0.9595], ["O", 0.1806, 0.8301, 0.7291], ["Zn", 0.7774, 0.1055, 0.766], ["In", 0.3926, 0.6262, 0.7101], ["O", 0.1412, 0.2249, 0.7346], ["O", 0.3353, 0.6626, 0.6254], ["Zn", 0.8324, 0.7076, 0.9072], ["O", 0.3913, 0.7404, 0.7583], ["Zn", 0.66, 0.0109, 0.6415], ["In", 0.0828, 0.6858, 0.8766], ["O", 0.8331, 0.8671, 0.8953], ["O", 0.5036, 0.8658, 0.8091], ["In", 0.9951, 0.1775, 0.6489]]}, "structure_after_r2scan": {"lattice_angstrom": [[9.567, 5.524, 0.0], [-9.567, 5.524, 0.0], [0.0, 0.0, 47.878]], "sites_fractional": [["Ga", 0.9954, 0.4964, 0.5864], ["Ga", 0.1636, 0.8312, 0.5858], ["Ga", 0.9973, 0.9978, 0.5867], ["Ga", 0.1652, 0.3328, 0.5857], ["Ga", 0.3322, 0.6641, 0.5861], ["Ga", 0.3313, 0.1651, 0.5862], ["Ga", 0.4996, 0.4996, 0.5852], ["Ga", 0.6637, 0.8325, 0.5868], ["Ga", 0.4961, 0.997, 0.5857], ["Ga", 0.6626, 0.3293, 0.5884], ["Ga", 0.8298, 0.6664, 0.5865], ["Ga", 0.8317, 0.1667, 0.5857], ["N", 0.1642, 0.6641, 0.5732], ["N", 0.3302, 0.9985, 0.5728], ["N", 0.164, 0.1648, 0.5731], ["N", 0.3307, 0.4982, 0.5723], ["N", 0.4978, 0.831, 0.5727], ["N", 0.4985, 0.3308, 0.5731], ["N", 0.6655, 0.6683, 0.5727], ["N", 0.8315, 0.9987, 0.5733], ["N", 0.664, 0.1644, 0.5729], ["N", 0.8284, 0.4974, 0.5736], ["N", 0.9985, 0.8332, 0.5727], ["N", 0.9987, 0.3323, 0.5726], ["Ga", 0.1664, 0.6662, 0.5322], ["Ga", 0.333, 1.0, 0.532], ["Ga", 0.1663, 0.1663, 0.5321], ["Ga", 0.3329, 0.4999, 0.5318], ["Ga", 0.5, 0.833, 0.532], ["Ga", 0.5004, 0.3329, 0.5323], ["Ga", 0.6669, 0.6674, 0.532], ["Ga", 0.8331, 0.9997, 0.5322], ["Ga", 0.6663, 0.1668, 0.5322], ["Ga", 0.8322, 0.4994, 0.5326], ["Ga", 0.9998, 0.8335, 0.532], ["Ga", 1.0, 0.3334, 0.5319], ["N", 0.0, 0.5, 0.5184], ["N", 0.1667, 0.8333, 0.5184], ["N", 0.0, 0.0, 0.5184], ["N", 0.1667, 0.3333, 0.5184], ["N", 0.3333, 0.6667, 0.5184], ["N", 0.3333, 0.1667, 0.5184], ["N", 0.5, 0.5, 0.5184], ["N", 0.6667, 0.8333, 0.5184], ["N", 0.5, 0.0, 0.5184], ["N", 0.6667, 0.3333, 0.5184], ["N", 0.8333, 0.6667, 0.5184], ["N", 0.8333, 0.1667, 0.5184], ["Ga", 0.0, 0.5, 0.4775], ["Ga", 0.1667, 0.8333, 0.4775], ["Ga", 0.0, 0.0, 0.4775], ["Ga", 0.1667, 0.3333, 0.4775], ["Ga", 0.3333, 0.6667, 0.4775], ["Ga", 0.3333, 0.1667, 0.4775], ["Ga", 0.5, 0.5, 0.4775], ["Ga", 0.6667, 0.8333, 0.4775], ["Ga", 0.5, 0.0, 0.4775], ["Ga", 0.6667, 0.3333, 0.4775], ["Ga", 0.8333, 0.6667, 0.4775], ["Ga", 0.8333, 0.1667, 0.4775], ["N", 0.1667, 0.6667, 0.4642], ["N", 0.3333, 1.0, 0.4642], ["N", 0.1667, 0.1667, 0.4642], ["N", 0.3333, 0.5, 0.4642], ["N", 0.5, 0.8333, 0.4642], ["N", 0.5, 0.3333, 0.4642], ["N", 0.6667, 0.6667, 0.4642], ["N", 0.8333, 1.0, 0.4642], ["N", 0.6667, 0.1667, 0.4642], ["N", 0.8333, 0.5, 0.4642], ["N", 0.0, 0.8333, 0.4642], ["N", 1.0, 0.3333, 0.4642], ["Ga", 0.1667, 0.6667, 0.4233], ["Ga", 0.3333, 1.0, 0.4233], ["Ga", 0.1667, 0.1667, 0.4233], ["Ga", 0.3333, 0.5, 0.4233], ["Ga", 0.5, 0.8333, 0.4233], ["Ga", 0.5, 0.3333, 0.4233], ["Ga", 0.6667, 0.6667, 0.4233], ["Ga", 0.8333, 1.0, 0.4233], ["Ga", 0.6667, 0.1667, 0.4233], ["Ga", 0.8333, 0.5, 0.4233], ["Ga", 0.0, 0.8333, 0.4233], ["Ga", 1.0, 0.3333, 0.4233], ["N", 0.0, 0.5, 0.4099], ["N", 0.1667, 0.8333, 0.4099], ["N", 0.0, 0.0, 0.4099], ["N", 0.1667, 0.3333, 0.4099], ["N", 0.3333, 0.6667, 0.4099], ["N", 0.3333, 0.1667, 0.4099], ["N", 0.5, 0.5, 0.4099], ["N", 0.6667, 0.8333, 0.4099], ["N", 0.5, 0.0, 0.4099], ["N", 0.6667, 0.3333, 0.4099], ["N", 0.8333, 0.6667, 0.4099], ["N", 0.8333, 0.1667, 0.4099], ["Ga", 0.0, 0.5, 0.369], ["Ga", 0.1667, 0.8333, 0.369], ["Ga", 0.0, 0.0, 0.369], ["Ga", 0.1667, 0.3333, 0.369], ["Ga", 0.3333, 0.6667, 0.369], ["Ga", 0.3333, 0.1667, 0.369], ["Ga", 0.5, 0.5, 0.369], ["Ga", 0.6667, 0.8333, 0.369], ["Ga", 0.5, 0.0, 0.369], ["Ga", 0.6667, 0.3333, 0.369], ["Ga", 0.8333, 0.6667, 0.369], ["Ga", 0.8333, 0.1667, 0.369], ["N", 0.1667, 0.6667, 0.3557], ["N", 0.3333, 1.0, 0.3557], ["N", 0.1667, 0.1667, 0.3557], ["N", 0.3333, 0.5, 0.3557], ["N", 0.5, 0.8333, 0.3557], ["N", 0.5, 0.3333, 0.3557], ["N", 0.6667, 0.6667, 0.3557], ["N", 0.8333, 1.0, 0.3557], ["N", 0.6667, 0.1667, 0.3557], ["N", 0.8333, 0.5, 0.3557], ["N", 0.0, 0.8333, 0.3557], ["N", 1.0, 0.3333, 0.3557], ["H", 0.3333, 1.0, 0.3344], ["H", 0.1667, 0.1667, 0.3344], ["H", 0.3333, 0.5, 0.3344], ["H", 0.5, 0.8333, 0.3344], ["H", 0.6667, 0.6667, 0.3344], ["H", 0.6667, 0.1667, 0.3344], ["H", 0.8333, 0.5, 0.3344], ["H", 0.0, 0.8333, 0.3344], ["H", 1.0, 0.3333, 0.3344], ["Ga", 0.0011, 0.502, 0.9998], ["Ga", 0.1713, 0.8354, 0.0001], ["Ga", 0.0019, 0.0026, 0.9978], ["Ga", 0.1693, 0.338, 0.0067], ["Ga", 0.3349, 0.6709, 0.9997], ["Ga", 0.3357, 0.1689, 0.9995], ["Ga", 0.5074, 0.5006, 0.0006], ["Ga", 0.6643, 0.8296, 0.9974], ["Ga", 0.5021, 0.0012, 0.9988], ["Ga", 0.6699, 0.3332, 0.9997], ["Ga", 0.8374, 0.6714, 0.9983], ["Ga", 0.834, 0.1659, 0.9991], ["N", 0.1677, 0.6667, 0.0137], ["N", 0.3366, 0.0033, 0.0131], ["N", 0.1684, 0.1691, 0.0129], ["N", 0.339, 0.5037, 0.0131], ["N", 0.5015, 0.8353, 0.013], ["N", 0.5029, 0.3324, 0.0135], ["N", 0.6713, 0.6699, 0.0133], ["N", 0.8338, 0.998, 0.0118], ["N", 0.669, 0.1678, 0.0134], ["N", 0.8343, 0.5023, 0.0128], ["N", 0.0037, 0.8377, 0.0126], ["N", 0.0003, 0.334, 0.0137], ["Ga", 0.1668, 0.6669, 0.0541], ["Ga", 0.3344, 0.0002, 0.0538], ["Ga", 0.1666, 0.1648, 0.0546], ["Ga", 0.3361, 0.5026, 0.0547], ["Ga", 0.501, 0.8344, 0.0536], ["Ga", 0.5008, 0.333, 0.0541], ["Ga", 0.6684, 0.6684, 0.0537], ["Ga", 0.8329, 0.9989, 0.053], ["Ga", 0.6664, 0.1666, 0.0538], ["Ga", 0.8329, 0.5007, 0.0537], ["Ga", 0.0, 0.8335, 0.0535], ["Ga", 0.9978, 0.3332, 0.0548], ["N", 0.0, 0.5, 0.0676], ["N", 0.1667, 0.8333, 0.0676], ["N", 0.0, 0.0, 0.0676], ["N", 0.1667, 0.3333, 0.0676], ["N", 0.3333, 0.6667, 0.0676], ["N", 0.3333, 0.1667, 0.0676], ["N", 0.5, 0.5, 0.0676], ["N", 0.6667, 0.8333, 0.0676], ["N", 0.5, 0.0, 0.0676], ["N", 0.6667, 0.3333, 0.0676], ["N", 0.8333, 0.6667, 0.0676], ["N", 0.8333, 0.1667, 0.0676], ["Ga", 0.0, 0.5, 0.1085], ["Ga", 0.1667, 0.8333, 0.1085], ["Ga", 0.0, 0.0, 0.1085], ["Ga", 0.1667, 0.3333, 0.1085], ["Ga", 0.3333, 0.6667, 0.1085], ["Ga", 0.3333, 0.1667, 0.1085], ["Ga", 0.5, 0.5, 0.1085], ["Ga", 0.6667, 0.8333, 0.1085], ["Ga", 0.5, 0.0, 0.1085], ["Ga", 0.6667, 0.3333, 0.1085], ["Ga", 0.8333, 0.6667, 0.1085], ["Ga", 0.8333, 0.1667, 0.1085], ["N", 0.1667, 0.6667, 0.1219], ["N", 0.3333, 1.0, 0.1219], ["N", 0.1667, 0.1667, 0.1219], ["N", 0.3333, 0.5, 0.1219], ["N", 0.5, 0.8333, 0.1219], ["N", 0.5, 0.3333, 0.1219], ["N", 0.6667, 0.6667, 0.1219], ["N", 0.8333, 1.0, 0.1219], ["N", 0.6667, 0.1667, 0.1219], ["N", 0.8333, 0.5, 0.1219], ["N", 0.0, 0.8333, 0.1219], ["N", 1.0, 0.3333, 0.1219], ["Ga", 0.1667, 0.6667, 0.1627], ["Ga", 0.3333, 1.0, 0.1627], ["Ga", 0.1667, 0.1667, 0.1627], ["Ga", 0.3333, 0.5, 0.1627], ["Ga", 0.5, 0.8333, 0.1627], ["Ga", 0.5, 0.3333, 0.1627], ["Ga", 0.6667, 0.6667, 0.1627], ["Ga", 0.8333, 1.0, 0.1627], ["Ga", 0.6667, 0.1667, 0.1627], ["Ga", 0.8333, 0.5, 0.1627], ["Ga", 0.0, 0.8333, 0.1627], ["Ga", 1.0, 0.3333, 0.1627], ["N", 0.0, 0.5, 0.1761], ["N", 0.1667, 0.8333, 0.1761], ["N", 0.0, 0.0, 0.1761], ["N", 0.1667, 0.3333, 0.1761], ["N", 0.3333, 0.6667, 0.1761], ["N", 0.3333, 0.1667, 0.1761], ["N", 0.5, 0.5, 0.1761], ["N", 0.6667, 0.8333, 0.1761], ["N", 0.5, 0.0, 0.1761], ["N", 0.6667, 0.3333, 0.1761], ["N", 0.8333, 0.6667, 0.1761], ["N", 0.8333, 0.1667, 0.1761], ["Ga", 0.0, 0.5, 0.217], ["Ga", 0.1667, 0.8333, 0.217], ["Ga", 0.0, 0.0, 0.217], ["Ga", 0.1667, 0.3333, 0.217], ["Ga", 0.3333, 0.6667, 0.217], ["Ga", 0.3333, 0.1667, 0.217], ["Ga", 0.5, 0.5, 0.217], ["Ga", 0.6667, 0.8333, 0.217], ["Ga", 0.5, 0.0, 0.217], ["Ga", 0.6667, 0.3333, 0.217], ["Ga", 0.8333, 0.6667, 0.217], ["Ga", 0.8333, 0.1667, 0.217], ["N", 0.1667, 0.6667, 0.2304], ["N", 0.3333, 1.0, 0.2304], ["N", 0.1667, 0.1667, 0.2304], ["N", 0.3333, 0.5, 0.2304], ["N", 0.5, 0.8333, 0.2304], ["N", 0.5, 0.3333, 0.2304], ["N", 0.6667, 0.6667, 0.2304], ["N", 0.8333, 1.0, 0.2304], ["N", 0.6667, 0.1667, 0.2304], ["N", 0.8333, 0.5, 0.2304], ["N", 0.0, 0.8333, 0.2304], ["N", 1.0, 0.3333, 0.2304], ["H", 0.3333, 1.0, 0.2517], ["H", 0.1667, 0.1667, 0.2517], ["H", 0.3333, 0.5, 0.2517], ["H", 0.5, 0.8333, 0.2517], ["H", 0.6667, 0.6667, 0.2517], ["H", 0.6667, 0.1667, 0.2517], ["H", 0.8333, 0.5, 0.2517], ["H", 0.0, 0.8333, 0.2517], ["H", 1.0, 0.3333, 0.2517], ["O", 0.8485, 0.6797, 0.9595], ["O", 0.0785, 0.3496, 0.8566], ["In", 0.9766, 0.064, 0.7117], ["In", 0.3191, 0.2786, 0.7083], ["O", 0.2069, 0.6071, 0.9012], ["In", 0.6901, 0.0303, 0.8271], ["In", 0.4719, 0.934, 0.7727], ["O", 0.6727, 0.4506, 0.8466], ["O", 0.2862, 0.4069, 0.9308], ["O", 0.4705, 0.4798, 0.7241], ["O", 0.6586, 0.8396, 0.6264], ["In", 0.1003, 0.4741, 0.8206], ["O", 0.6951, 0.0401, 0.9054], ["In", 0.1606, 0.9955, 0.6502], ["O", 0.6496, 0.1244, 0.7913], ["Zn", 0.4953, 0.1599, 0.6491], ["In", 0.0176, 0.0304, 0.8794], ["Zn", 0.8002, 0.8194, 0.8127], ["O", 0.1192, 0.0942, 0.8412], ["O", 0.5513, 0.0412, 0.7342], ["O", 0.3361, 0.1792, 0.9609], ["O", 0.8327, 0.1678, 0.6247], ["O", 0.9151, 0.2741, 0.7531], ["O", 0.9879, 0.4863, 0.6251], ["Zn", 0.3721, 0.7928, 0.8389], ["O", 0.2054, 0.0798, 0.9011], ["Zn", 0.6813, 0.9989, 0.9449], ["O", 0.6363, 0.8169, 0.9593], ["Zn", 0.5631, 0.0713, 0.8809], ["O", 0.4597, 0.823, 0.6887], ["In", 0.4911, 0.1641, 0.9405], ["In", 0.81, 0.3253, 0.6538], ["In", 0.9672, 0.7258, 0.7126], ["O", 0.3251, 0.1628, 0.6255], ["O", 0.6508, 0.3038, 0.6266], ["O", 0.345, 0.116, 0.7256], ["O", 0.0358, 0.7288, 0.9121], ["O", 0.6841, 0.7074, 0.7801], ["In", 0.1843, 0.6645, 0.7543], ["In", 0.9819, 0.6506, 0.6474], ["O", 0.3111, 0.6002, 0.8297], ["Zn", 0.0193, 0.1064, 0.8063], ["O", 0.473, 0.3159, 0.6767], ["O", 0.1332, 0.3144, 0.7998], ["Zn", 0.3549, 0.1802, 0.8742], ["O", 0.5238, 0.6628, 0.8982], ["O", 0.0417, 0.5471, 0.7859], ["In", 0.1551, 0.6564, 0.9403], ["O", 0.4343, 0.4649, 0.7871], ["O", 0.2682, 0.8939, 0.7831], ["O", 0.8559, 0.3649, 0.9032], ["O", 0.9909, 0.8231, 0.6735], ["O", 0.6823, 0.5126, 0.9038], ["In", 0.4652, 0.6218, 0.9399], ["O", 0.8475, 0.0067, 0.6762], ["O", 0.5284, 0.5058, 0.9629], ["O", 0.9916, 0.3373, 0.6731], ["O", 0.7615, 0.6513, 0.7275], ["In", 0.6718, 0.8603, 0.8821], ["Zn", 0.6855, 0.5078, 0.9456], ["O", 0.4861, 0.9844, 0.6243], ["O", 0.3238, 0.6595, 0.9615], ["O", 0.0308, 0.0154, 0.9594], ["O", 0.839, 0.6842, 0.6245], ["O", 0.9884, 0.563, 0.729], ["O", 0.515, 0.0135, 0.9602], ["O", 0.9633, 0.8035, 0.8201], ["Zn", 0.0621, 0.4868, 0.7003], ["O", 0.1561, 0.1596, 0.6758], ["O", 0.8349, 0.1692, 0.9612], ["O", 0.6734, 0.3847, 0.7334], ["O", 0.5347, 0.913, 0.8604], ["Zn", 0.3196, 0.2713, 0.7872], ["In", 0.4929, 0.6519, 0.8051], ["In", 0.3769, 0.9465, 0.7076], ["Zn", 0.0252, 0.8473, 0.946], ["O", 0.3555, 0.3732, 0.8678], ["O", 0.7735, 0.9796, 0.7325], ["In", 0.6473, 0.5031, 0.694], ["Zn", 0.7139, 0.3729, 0.8812], ["Zn", 0.5328, 0.2031, 0.7436], ["O", 0.0008, 0.4892, 0.9618], ["O", 0.6405, 0.7128, 0.8411], ["O", 0.1657, 0.3325, 0.6251], ["O", 0.3276, 0.4998, 0.6725], ["In", 0.6065, 0.498, 0.7612], ["O", 0.654, 0.1248, 0.6725], ["O", 0.15, 0.6488, 0.6712], ["O", 0.7065, 0.2092, 0.8504], ["O", 0.7463, 0.455, 0.7906], ["O", 0.1673, 0.0826, 0.7885], ["O", 0.5174, 0.199, 0.898], ["O", 0.1758, 0.8294, 0.962], ["In", 0.8526, 0.4181, 0.7577], ["O", 0.2315, 0.8377, 0.8495], ["O", 0.9945, 0.9995, 0.6264], ["In", 0.3483, 0.3465, 0.6464], ["Zn", 0.8504, 0.3305, 0.9425], ["O", 0.8388, 0.0362, 0.8573], ["In", 0.5919, 0.2642, 0.8163], ["O", 0.8279, 0.5058, 0.6763], ["In", 0.1857, 0.9862, 0.7533], ["O", 0.1602, 0.8274, 0.625], ["O", 0.4801, 0.2507, 0.7788], ["In", 0.8639, 0.5899, 0.8219], ["O", 0.8273, 0.0023, 0.7981], ["In", 0.5648, 0.5389, 0.8694], ["In", 0.8779, 0.2175, 0.8809], ["O", 0.3981, 0.1427, 0.8369], ["In", 0.3281, 0.8152, 0.6491], ["O", 0.3331, 0.993, 0.6688], ["In", 0.8101, 0.8192, 0.6521], ["O", 0.6364, 0.6737, 0.6753], ["Zn", 0.1144, 0.3422, 0.7565], ["O", 0.9807, 0.536, 0.8465], ["O", 0.1964, 0.502, 0.7296], ["O", 0.498, 0.5049, 0.6229], ["In", 0.2115, 0.4222, 0.8926], ["O", 0.0401, 0.2046, 0.904], ["Zn", 0.2154, 0.3018, 0.8384], ["Zn", 0.1666, 0.4971, 0.6477], ["O", 0.9866, 0.9067, 0.7352], ["Zn", 0.666, 0.0014, 0.7011], ["Zn", 0.4985, 0.6512, 0.6461], ["Zn", 0.7748, 0.8136, 0.7465], ["In", 0.2024, 0.9657, 0.8214], ["In", 0.18, 0.1879, 0.9353], ["O", 0.6733, 0.3339, 0.9598], ["O", 0.1864, 0.8241, 0.7276], ["Zn", 0.7845, 0.0929, 0.7656], ["In", 0.4015, 0.6238, 0.7109], ["O", 0.1459, 0.2103, 0.7349], ["O", 0.3352, 0.6593, 0.6252], ["Zn", 0.8476, 0.6876, 0.9068], ["O", 0.4009, 0.7429, 0.7505], ["Zn", 0.6601, 0.0093, 0.641], ["In", 0.105, 0.6796, 0.876], ["O", 0.8512, 0.8486, 0.8943], ["O", 0.5158, 0.8504, 0.8069], ["In", 0.9963, 0.1741, 0.6494]]}, "definitions": "The barrier for holes is the channel's valence edge less the insulator's, and that for electrons is the insulator's conduction edge less the channel's. By our own rule, the glass's valence edge passes over one filled level for every 20 anions, which in oxides usually puts it 0.2 to 0.7 eV under the highest, and with nitrogen can put it further. Its conduction edge passes over up to as many empty levels that are spread over fewer than ten atoms.", "run_times": ["r²SCAN and HSE06 on the channel's crystal (4 atoms): 11 s on 16 vCPUs (Intel Xeon).", "melt, quench and vibrations of the glass with PET-MAD, 6 runs (122 atoms): 1,154 to 4,194 s each on 4 vCPUs (AMD EPYC, Intel Xeon).", "r²SCAN relaxation of the glass in the DFT code, 6 runs (122 atoms): 116 to 1,095 s each on 16 vCPUs (AMD EPYC, Intel Xeon).", "levels of the glass in the DFT code, once with HSE06 and twice with dielectric-dependent PBE0, 6 runs (122 atoms): 378 to 1,961 s each on 16 vCPUs (AMD EPYC, Intel Xeon).", "melt and quench of the insulator on the channel with PET-MAD, 10 runs (308 atoms): 1,093 to 2,309 s each on 16 vCPUs (AMD EPYC, Intel Xeon).", "r²SCAN relaxation of the stack in the DFT code, 10 runs (398 atoms): 388 to 979 s each on 16 vCPUs (AMD EPYC, Intel Xeon)."]}